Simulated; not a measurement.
{"material": "amorphous Ti₀.₉Zn₀.₁O₁.₉ on GaN", "family": "amorphous insulators on GaN and silicon carbide", "design": {"channel": "GaN", "host": "Ti", "guest": "Zn", "share": 0.1, "nitrogen": 0}, "what": "one periodic stack of amorphous Ti₀.₉Zn₀.₁O₁.₉ and GaN(0001), with two interfaces", "formula": "Ga120Ti35Zn4H18N120O83", "method": "Quenched from the melt with the learned potential PET-MAD, and partly relaxed in r²SCAN with the channel's inner planes held. The barriers use this stack's line-up, HSE06 edges for the channel, and dielectric-dependent PBE0 edges for the vibrating glass. The channel is two mirrored halves, whose backs are capped with hydrogen and face each other across a gap.", "check_against_measurements": {"summary": "Barriers for holes were compared with 18 photoemission values from three groups, mostly of simple oxides on GaN. A change of insulator within one group's values was 0.63 eV off, against 1.03 eV for predicting no change, but among the metal oxides alone it was hardly better than predicting no change. Barriers for electrons failed the same check (1.6 eV off, no better than no change), and oxynitrides, the interface's own dipole and the other properties are unchecked.", "properties": {"barrier for holes": {"bar": "missed, with an error in a change of 0.63 eV, where 0.5 was allowed and predicting no change gives 1.03", "least_change_taken_as_resolved": "0.65 eV"}}, "failed": {"barrier for electrons": "an error in a change of 1.63 eV, against a bar of 0.50 and 1.60 for predicting no change"}}, "known_limit": "Against 12 measured cases on GaN and SiC, ten of this method's conduction edges were within about 0.8 eV, as often high as low. MgO's was about 3 eV too low, and that of an oxide of Al and Ti 1.5 eV too high. So a change in the barrier for electrons between insulators was no better than predicting none.", "caveats": ["By our own rule, a cell is partly crystallised if its cations' strongest Bragg peak is over half a perfect crystal's. Glassy ones have 0.15 to 0.4 of it, and some lie between.", "The hybrid's gaps of these glasses can miss those of real films by about 2 eV either way. Silica's is 9.9 eV against a measured 8.9 (Afanas'ev and Stesmans, 2000), and MgO's barriers on GaN are 2.3 eV for holes and 0.1 for electrons, against a measured 1.2 and 2.8 (Supardan and colleagues, 2019)."], "against_photoemission": "This very pair wasn't compared. In the check's TiO₂ on GaN, the insulator's conduction edge over the channel's valence edge is 0.53 eV above one group's measured value, and the barrier for holes is 0.34 eV above one group's measured value. This design may miss by another amount.", "quench_ps": 14.1, "partly_crystallised": false, "strongest_bragg_peak_of_the_cations": 0.19, "barriers_ev": {"electrons": 0.652, "holes": 0.808}, "r2scan_gap_at_one_k_point_ev": 2.357, "largest_force_left_ev_angstrom": 0.649, "structure_from_learned_potential": {"lattice_angstrom": [[9.567, 5.524, 0.0], [-9.567, 5.524, 0.0], [0.0, 0.0, 46.4]], "sites_fractional": [["Ga", 0.0001, 0.5032, 0.6019], ["Ga", 0.165, 0.8376, 0.6046], ["Ga", 0.9953, 0.0047, 0.6075], ["Ga", 0.1631, 0.3379, 0.6049], ["Ga", 0.3304, 0.669, 0.6052], ["Ga", 0.3288, 0.1686, 0.6033], ["Ga", 0.4966, 0.5021, 0.6041], ["Ga", 0.6609, 0.8333, 0.6056], ["Ga", 0.4954, 0.0041, 0.6027], ["Ga", 0.6622, 0.3343, 0.6043], ["Ga", 0.8269, 0.6653, 0.6056], ["Ga", 0.8299, 0.1744, 0.6049], ["N", 0.1678, 0.6736, 0.5902], ["N", 0.3279, 0.0029, 0.5896], ["N", 0.1606, 0.1685, 0.5915], ["N", 0.3307, 0.503, 0.5905], ["N", 0.4962, 0.8362, 0.5913], ["N", 0.4965, 0.3361, 0.5901], ["N", 0.6637, 0.6688, 0.5907], ["N", 0.8277, 0.0031, 0.5928], ["N", 0.6636, 0.1699, 0.5899], ["N", 0.8307, 0.5007, 0.591], ["N", 0.994, 0.8356, 0.5929], ["N", 0.998, 0.3344, 0.5899], ["Ga", 0.1679, 0.6683, 0.5485], ["Ga", 0.3325, 0.0003, 0.5482], ["Ga", 0.1654, 0.1667, 0.5492], ["Ga", 0.333, 0.5003, 0.5488], ["Ga", 0.4995, 0.8333, 0.549], ["Ga", 0.4996, 0.3338, 0.5485], ["Ga", 0.6663, 0.6669, 0.5489], ["Ga", 0.8326, 0.0004, 0.5498], ["Ga", 0.6667, 0.1674, 0.5484], ["Ga", 0.8326, 0.5, 0.5488], ["Ga", 0.999, 0.8339, 0.5498], ["Ga", 0.0, 0.3329, 0.5483], ["N", 0.0, 0.5, 0.5349], ["N", 0.1667, 0.8333, 0.5349], ["N", 0.0, 0.0, 0.5349], ["N", 0.1667, 0.3333, 0.5349], ["N", 0.3333, 0.6667, 0.5349], ["N", 0.3333, 0.1667, 0.5349], ["N", 0.5, 0.5, 0.5349], ["N", 0.6667, 0.8333, 0.5349], ["N", 0.5, 0.0, 0.5349], ["N", 0.6667, 0.3333, 0.5349], ["N", 0.8333, 0.6667, 0.5349], ["N", 0.8333, 0.1667, 0.5349], ["Ga", 0.0, 0.5, 0.4927], ["Ga", 0.1667, 0.8333, 0.4927], ["Ga", 0.0, 0.0, 0.4927], ["Ga", 0.1667, 0.3333, 0.4927], ["Ga", 0.3333, 0.6667, 0.4927], ["Ga", 0.3333, 0.1667, 0.4927], ["Ga", 0.5, 0.5, 0.4927], ["Ga", 0.6667, 0.8333, 0.4927], ["Ga", 0.5, 0.0, 0.4927], ["Ga", 0.6667, 0.3333, 0.4927], ["Ga", 0.8333, 0.6667, 0.4927], ["Ga", 0.8333, 0.1667, 0.4927], ["N", 0.1667, 0.6667, 0.479], ["N", 0.3333, 1.0, 0.479], ["N", 0.1667, 0.1667, 0.479], ["N", 0.3333, 0.5, 0.479], ["N", 0.5, 0.8333, 0.479], ["N", 0.5, 0.3333, 0.479], ["N", 0.6667, 0.6667, 0.479], ["N", 0.8333, 1.0, 0.479], ["N", 0.6667, 0.1667, 0.479], ["N", 0.8333, 0.5, 0.479], ["N", 0.0, 0.8333, 0.479], ["N", 1.0, 0.3333, 0.479], ["Ga", 0.1667, 0.6667, 0.4368], ["Ga", 0.3333, 1.0, 0.4368], ["Ga", 0.1667, 0.1667, 0.4368], ["Ga", 0.3333, 0.5, 0.4368], ["Ga", 0.5, 0.8333, 0.4368], ["Ga", 0.5, 0.3333, 0.4368], ["Ga", 0.6667, 0.6667, 0.4368], ["Ga", 0.8333, 1.0, 0.4368], ["Ga", 0.6667, 0.1667, 0.4368], ["Ga", 0.8333, 0.5, 0.4368], ["Ga", 0.0, 0.8333, 0.4368], ["Ga", 1.0, 0.3333, 0.4368], ["N", 0.0, 0.5, 0.423], ["N", 0.1667, 0.8333, 0.423], ["N", 0.0, 0.0, 0.423], ["N", 0.1667, 0.3333, 0.423], ["N", 0.3333, 0.6667, 0.423], ["N", 0.3333, 0.1667, 0.423], ["N", 0.5, 0.5, 0.423], ["N", 0.6667, 0.8333, 0.423], ["N", 0.5, 0.0, 0.423], ["N", 0.6667, 0.3333, 0.423], ["N", 0.8333, 0.6667, 0.423], ["N", 0.8333, 0.1667, 0.423], ["Ga", 0.0, 0.5, 0.3808], ["Ga", 0.1667, 0.8333, 0.3808], ["Ga", 0.0, 0.0, 0.3808], ["Ga", 0.1667, 0.3333, 0.3808], ["Ga", 0.3333, 0.6667, 0.3808], ["Ga", 0.3333, 0.1667, 0.3808], ["Ga", 0.5, 0.5, 0.3808], ["Ga", 0.6667, 0.8333, 0.3808], ["Ga", 0.5, 0.0, 0.3808], ["Ga", 0.6667, 0.3333, 0.3808], ["Ga", 0.8333, 0.6667, 0.3808], ["Ga", 0.8333, 0.1667, 0.3808], ["N", 0.1667, 0.6667, 0.367], ["N", 0.3333, 1.0, 0.367], ["N", 0.1667, 0.1667, 0.367], ["N", 0.3333, 0.5, 0.367], ["N", 0.5, 0.8333, 0.367], ["N", 0.5, 0.3333, 0.367], ["N", 0.6667, 0.6667, 0.367], ["N", 0.8333, 1.0, 0.367], ["N", 0.6667, 0.1667, 0.367], ["N", 0.8333, 0.5, 0.367], ["N", 0.0, 0.8333, 0.367], ["N", 1.0, 0.3333, 0.367], ["H", 0.3333, 1.0, 0.345], ["H", 0.1667, 0.1667, 0.345], ["H", 0.3333, 0.5, 0.345], ["H", 0.5, 0.8333, 0.345], ["H", 0.6667, 0.6667, 0.345], ["H", 0.6667, 0.1667, 0.345], ["H", 0.8333, 0.5, 0.345], ["H", 0.0, 0.8333, 0.345], ["H", 1.0, 0.3333, 0.345], ["Ga", 0.0014, 0.5012, 0.9991], ["Ga", 0.1604, 0.8328, 0.9986], ["Ga", 0.0069, 0.0075, 0.0033], ["Ga", 0.1722, 0.3387, 0.0017], ["Ga", 0.3324, 0.6673, 0.0008], ["Ga", 0.3341, 0.1722, 0.9981], ["Ga", 0.5028, 0.5068, 0.9989], ["Ga", 0.6759, 0.8375, 0.0012], ["Ga", 0.5018, 0.0027, 0.0066], ["Ga", 0.6709, 0.3374, 0.9972], ["Ga", 0.8342, 0.6705, 0.9999], ["Ga", 0.8376, 0.1674, 0.0016], ["N", 0.1659, 0.6697, 0.0133], ["N", 0.3324, 0.0015, 0.012], ["N", 0.1747, 0.1741, 0.0158], ["N", 0.3383, 0.5053, 0.0149], ["N", 0.5038, 0.8355, 0.0131], ["N", 0.5043, 0.3376, 0.0116], ["N", 0.6679, 0.6681, 0.0147], ["N", 0.8365, 0.0038, 0.0158], ["N", 0.6691, 0.1696, 0.014], ["N", 0.8348, 0.5027, 0.0131], ["N", 0.9992, 0.8365, 0.0149], ["N", 0.0031, 0.3354, 0.0142], ["Ga", 0.1658, 0.6667, 0.0555], ["Ga", 0.3309, 0.0002, 0.0559], ["Ga", 0.1682, 0.1682, 0.0568], ["Ga", 0.3346, 0.5004, 0.0563], ["Ga", 0.5006, 0.8319, 0.0565], ["Ga", 0.5009, 0.3343, 0.0546], ["Ga", 0.6669, 0.6661, 0.0561], ["Ga", 0.8338, 0.0005, 0.0569], ["Ga", 0.6687, 0.1692, 0.0566], ["Ga", 0.8335, 0.5004, 0.0552], ["Ga", 0.9992, 0.833, 0.0563], ["Ga", 0.001, 0.3341, 0.0561], ["N", 0.0, 0.5, 0.0698], ["N", 0.1667, 0.8333, 0.0698], ["N", 0.0, 0.0, 0.0698], ["N", 0.1667, 0.3333, 0.0698], ["N", 0.3333, 0.6667, 0.0698], ["N", 0.3333, 0.1667, 0.0698], ["N", 0.5, 0.5, 0.0698], ["N", 0.6667, 0.8333, 0.0698], ["N", 0.5, 0.0, 0.0698], ["N", 0.6667, 0.3333, 0.0698], ["N", 0.8333, 0.6667, 0.0698], ["N", 0.8333, 0.1667, 0.0698], ["Ga", 0.0, 0.5, 0.1119], ["Ga", 0.1667, 0.8333, 0.1119], ["Ga", 0.0, 0.0, 0.1119], ["Ga", 0.1667, 0.3333, 0.1119], ["Ga", 0.3333, 0.6667, 0.1119], ["Ga", 0.3333, 0.1667, 0.1119], ["Ga", 0.5, 0.5, 0.1119], ["Ga", 0.6667, 0.8333, 0.1119], ["Ga", 0.5, 0.0, 0.1119], ["Ga", 0.6667, 0.3333, 0.1119], ["Ga", 0.8333, 0.6667, 0.1119], ["Ga", 0.8333, 0.1667, 0.1119], ["N", 0.1667, 0.6667, 0.1257], ["N", 0.3333, 1.0, 0.1257], ["N", 0.1667, 0.1667, 0.1257], ["N", 0.3333, 0.5, 0.1257], ["N", 0.5, 0.8333, 0.1257], ["N", 0.5, 0.3333, 0.1257], ["N", 0.6667, 0.6667, 0.1257], ["N", 0.8333, 1.0, 0.1257], ["N", 0.6667, 0.1667, 0.1257], ["N", 0.8333, 0.5, 0.1257], ["N", 0.0, 0.8333, 0.1257], ["N", 1.0, 0.3333, 0.1257], ["Ga", 0.1667, 0.6667, 0.1679], ["Ga", 0.3333, 1.0, 0.1679], ["Ga", 0.1667, 0.1667, 0.1679], ["Ga", 0.3333, 0.5, 0.1679], ["Ga", 0.5, 0.8333, 0.1679], ["Ga", 0.5, 0.3333, 0.1679], ["Ga", 0.6667, 0.6667, 0.1679], ["Ga", 0.8333, 1.0, 0.1679], ["Ga", 0.6667, 0.1667, 0.1679], ["Ga", 0.8333, 0.5, 0.1679], ["Ga", 0.0, 0.8333, 0.1679], ["Ga", 1.0, 0.3333, 0.1679], ["N", 0.0, 0.5, 0.1817], ["N", 0.1667, 0.8333, 0.1817], ["N", 0.0, 0.0, 0.1817], ["N", 0.1667, 0.3333, 0.1817], ["N", 0.3333, 0.6667, 0.1817], ["N", 0.3333, 0.1667, 0.1817], ["N", 0.5, 0.5, 0.1817], ["N", 0.6667, 0.8333, 0.1817], ["N", 0.5, 0.0, 0.1817], ["N", 0.6667, 0.3333, 0.1817], ["N", 0.8333, 0.6667, 0.1817], ["N", 0.8333, 0.1667, 0.1817], ["Ga", 0.0, 0.5, 0.2239], ["Ga", 0.1667, 0.8333, 0.2239], ["Ga", 0.0, 0.0, 0.2239], ["Ga", 0.1667, 0.3333, 0.2239], ["Ga", 0.3333, 0.6667, 0.2239], ["Ga", 0.3333, 0.1667, 0.2239], ["Ga", 0.5, 0.5, 0.2239], ["Ga", 0.6667, 0.8333, 0.2239], ["Ga", 0.5, 0.0, 0.2239], ["Ga", 0.6667, 0.3333, 0.2239], ["Ga", 0.8333, 0.6667, 0.2239], ["Ga", 0.8333, 0.1667, 0.2239], ["N", 0.1667, 0.6667, 0.2377], ["N", 0.3333, 1.0, 0.2377], ["N", 0.1667, 0.1667, 0.2377], ["N", 0.3333, 0.5, 0.2377], ["N", 0.5, 0.8333, 0.2377], ["N", 0.5, 0.3333, 0.2377], ["N", 0.6667, 0.6667, 0.2377], ["N", 0.8333, 1.0, 0.2377], ["N", 0.6667, 0.1667, 0.2377], ["N", 0.8333, 0.5, 0.2377], ["N", 0.0, 0.8333, 0.2377], ["N", 1.0, 0.3333, 0.2377], ["H", 0.3333, 1.0, 0.2597], ["H", 0.1667, 0.1667, 0.2597], ["H", 0.3333, 0.5, 0.2597], ["H", 0.5, 0.8333, 0.2597], ["H", 0.6667, 0.6667, 0.2597], ["H", 0.6667, 0.1667, 0.2597], ["H", 0.8333, 0.5, 0.2597], ["H", 0.0, 0.8333, 0.2597], ["H", 1.0, 0.3333, 0.2597], ["O", 0.1081, 0.0115, 0.7574], ["O", 0.4699, 0.5888, 0.739], ["Ti", 0.0017, 0.9631, 0.7943], ["Ti", 0.6824, 0.6588, 0.731], ["O", 0.2126, 0.3711, 0.9623], ["O", 0.3631, 0.0252, 0.6943], ["O", 0.1399, 0.6495, 0.7911], ["O", 0.6251, 0.9731, 0.8217], ["O", 0.8275, 0.2345, 0.6422], ["Ti", 0.9473, 0.2132, 0.8784], ["O", 0.0015, 0.4158, 0.6922], ["O", 0.3248, 0.2923, 0.749], ["O", 0.9351, 0.493, 0.7441], ["O", 0.1825, 0.8618, 0.6438], ["O", 0.8345, 0.1585, 0.9611], ["Ti", 0.0491, 0.6975, 0.8179], ["O", 0.8185, 0.6729, 0.9602], ["O", 0.4714, 0.3313, 0.6863], ["Zn", 0.1561, 0.2826, 0.8243], ["O", 0.0578, 0.3564, 0.8002], ["Ti", 0.2086, 0.233, 0.9387], ["O", 0.8696, 0.5848, 0.8079], ["Ti", 0.4601, 0.5532, 0.8253], ["O", 0.7587, 0.9395, 0.9122], ["O", 0.9874, 0.9249, 0.9182], ["O", 0.9851, 0.0283, 0.6468], ["Zn", 0.859, 0.2183, 0.7941], ["O", 0.6231, 0.7943, 0.6445], ["O", 0.075, 0.9276, 0.6929], ["O", 0.0446, 0.5209, 0.64], ["O", 0.6267, 0.3321, 0.6438], ["O", 0.7318, 0.3, 0.7966], ["O", 0.3243, 0.6581, 0.9618], ["Ti", 0.82, 0.274, 0.6782], ["O", 0.3329, 0.651, 0.6457], ["Zn", 0.7516, 0.4021, 0.7596], ["O", 0.6208, 0.6125, 0.6928], ["Ti", 0.5058, 0.0975, 0.7259], ["Ti", 0.8423, 0.3191, 0.9423], ["O", 0.0295, 0.1841, 0.9179], ["Ti", 0.3352, 0.5444, 0.9365], ["O", 0.4415, 0.2293, 0.7972], ["Ti", 0.4856, 0.1633, 0.6641], ["O", 0.1746, 0.361, 0.6447], ["O", 0.3418, 0.7956, 0.8893], ["O", 0.6893, 0.3105, 0.9589], ["Ti", 0.4884, 0.7764, 0.7339], ["O", 0.8594, 0.1335, 0.6929], ["Ti", 0.7816, 0.0356, 0.7283], ["O", 0.6288, 0.1758, 0.6904], ["O", 0.1089, 0.8255, 0.9612], ["O", 0.5152, 0.5543, 0.9597], ["Ti", 0.8426, 0.8819, 0.8874], ["O", 0.0994, 0.6575, 0.852], ["O", 0.1419, 0.6803, 0.6896], ["Ti", 0.6646, 0.7004, 0.9387], ["Ti", 0.4931, 0.6654, 0.6665], ["Ti", 0.1954, 0.8656, 0.681], ["O", 0.4668, 0.7649, 0.6963], ["Ti", 0.2293, 0.8322, 0.7659], ["O", 0.6855, 0.8165, 0.8618], ["Ti", 0.3137, 0.4263, 0.7272], ["O", 0.8778, 0.8067, 0.7679], ["O", 0.6788, 0.8242, 0.7393], ["O", 0.5058, 0.6913, 0.9161], ["O", 0.886, 0.0368, 0.8024], ["O", 0.1655, 0.1372, 0.8034], ["Ti", 0.668, 0.4939, 0.6683], ["Ti", 0.8972, 0.0459, 0.9402], ["Ti", 0.0095, 0.07, 0.6839], ["O", 0.7666, 0.6971, 0.9084], ["O", 0.8288, 0.2016, 0.8487], ["Ti", 0.7367, 0.8936, 0.8242], ["O", 0.575, 0.223, 0.8477], ["Zn", 0.2935, 0.4386, 0.8777], ["O", 0.0299, 0.0677, 0.9659], ["O", 0.1773, 0.2181, 0.693], ["O", 0.5846, 0.9857, 0.7337], ["Ti", 0.994, 0.8679, 0.7317], ["O", 0.3492, 0.386, 0.8411], ["O", 0.6304, 0.7313, 0.8047], ["O", 0.3457, 0.7632, 0.7567], ["O", 0.3223, 0.4853, 0.6887], ["O", 0.4839, 0.4961, 0.6447], ["O", 0.1046, 0.3348, 0.8619], ["O", 0.4245, 0.6415, 0.8568], ["O", 0.5907, 0.257, 0.7415], ["Ti", 0.1782, 0.5076, 0.7804], ["O", 0.3242, 0.3693, 0.9144], ["Ti", 0.2927, 0.1539, 0.7727], ["O", 0.681, 0.5489, 0.762], ["Ti", 0.6012, 0.3256, 0.8159], ["O", 0.8673, 0.2887, 0.905], ["O", 0.5886, 0.9872, 0.88], ["Ti", 0.1652, 0.6573, 0.8887], ["O", 0.3131, 0.1812, 0.9594], ["O", 0.6099, 0.5053, 0.82], ["O", 0.488, 0.0408, 0.6409], ["O", 0.9122, 0.9734, 0.7186], ["O", 0.1825, 0.4494, 0.7435], ["Ti", 0.9765, 0.7667, 0.934], ["Ti", 0.1538, 0.5067, 0.6646], ["O", 0.1104, 0.7823, 0.7367], ["Ti", 0.9624, 0.5649, 0.71], ["O", 0.3387, 0.5414, 0.7973], ["Ti", 0.3271, 0.3262, 0.6664], ["O", 0.7853, 0.6221, 0.6442], ["O", 0.9403, 0.0427, 0.8671], ["O", 0.7945, 0.4531, 0.6888], ["O", 0.8485, 0.156, 0.7547], ["O", 0.8882, 0.8231, 0.8224], ["O", 0.0448, 0.6833, 0.9101], ["O", 0.1413, 0.8727, 0.8003], ["O", 0.2145, 0.5333, 0.9072], ["O", 0.7258, 0.857, 0.9627], ["Ti", 0.6411, 0.0992, 0.8495], ["O", 0.9824, 0.4635, 0.9605], ["Ti", 0.5076, 0.7929, 0.8827], ["Ti", 0.7592, 0.6591, 0.7964], ["O", 0.3305, 0.1849, 0.6435], ["O", 0.859, 0.6839, 0.7182], ["O", 0.3527, 0.0209, 0.7567]]}, "structure_after_r2scan": {"lattice_angstrom": [[9.567, 5.524, 0.0], [-9.567, 5.524, 0.0], [0.0, 0.0, 46.4]], "sites_fractional": [["Ga", 0.0009, 0.4989, 0.6023], ["Ga", 0.1654, 0.8335, 0.6049], ["Ga", 0.9964, 1.0, 0.6089], ["Ga", 0.1636, 0.3327, 0.6048], ["Ga", 0.3306, 0.6637, 0.6056], ["Ga", 0.3293, 0.1637, 0.6033], ["Ga", 0.4961, 0.497, 0.6038], ["Ga", 0.6608, 0.8279, 0.6059], ["Ga", 0.4962, 0.9998, 0.6027], ["Ga", 0.6622, 0.3298, 0.6041], ["Ga", 0.8272, 0.6605, 0.6055], ["Ga", 0.8307, 0.1692, 0.6054], ["N", 0.1683, 0.6695, 0.5906], ["N", 0.3283, 0.9984, 0.5897], ["N", 0.1605, 0.1631, 0.5917], ["N", 0.3306, 0.4988, 0.5904], ["N", 0.4965, 0.8315, 0.5915], ["N", 0.4967, 0.3315, 0.59], ["N", 0.6638, 0.6642, 0.5907], ["N", 0.8291, 0.9983, 0.5935], ["N", 0.6653, 0.1662, 0.5902], ["N", 0.8316, 0.4964, 0.5909], ["N", 0.9947, 0.832, 0.5933], ["N", 0.9979, 0.3298, 0.59], ["Ga", 0.168, 0.6679, 0.5487], ["Ga", 0.3324, 0.9998, 0.5483], ["Ga", 0.1651, 0.166, 0.5494], ["Ga", 0.3329, 0.4999, 0.5488], ["Ga", 0.4995, 0.8325, 0.5491], ["Ga", 0.4996, 0.3333, 0.5484], ["Ga", 0.6664, 0.6664, 0.5489], ["Ga", 0.8331, 0.9998, 0.5501], ["Ga", 0.6671, 0.1671, 0.5485], ["Ga", 0.8329, 0.4996, 0.5488], ["Ga", 0.9992, 0.8337, 0.55], ["Ga", 0.9999, 0.3324, 0.5485], ["N", 0.0, 0.5, 0.5349], ["N", 0.1667, 0.8333, 0.5349], ["N", 0.0, 0.0, 0.5349], ["N", 0.1667, 0.3333, 0.5349], ["N", 0.3333, 0.6667, 0.5349], ["N", 0.3333, 0.1667, 0.5349], ["N", 0.5, 0.5, 0.5349], ["N", 0.6667, 0.8333, 0.5349], ["N", 0.5, 0.0, 0.5349], ["N", 0.6667, 0.3333, 0.5349], ["N", 0.8333, 0.6667, 0.5349], ["N", 0.8333, 0.1667, 0.5349], ["Ga", 0.0, 0.5, 0.4927], ["Ga", 0.1667, 0.8333, 0.4927], ["Ga", 0.0, 0.0, 0.4927], ["Ga", 0.1667, 0.3333, 0.4927], ["Ga", 0.3333, 0.6667, 0.4927], ["Ga", 0.3333, 0.1667, 0.4927], ["Ga", 0.5, 0.5, 0.4927], ["Ga", 0.6667, 0.8333, 0.4927], ["Ga", 0.5, 0.0, 0.4927], ["Ga", 0.6667, 0.3333, 0.4927], ["Ga", 0.8333, 0.6667, 0.4927], ["Ga", 0.8333, 0.1667, 0.4927], ["N", 0.1667, 0.6667, 0.479], ["N", 0.3333, 1.0, 0.479], ["N", 0.1667, 0.1667, 0.479], ["N", 0.3333, 0.5, 0.479], ["N", 0.5, 0.8333, 0.479], ["N", 0.5, 0.3333, 0.479], ["N", 0.6667, 0.6667, 0.479], ["N", 0.8333, 1.0, 0.479], ["N", 0.6667, 0.1667, 0.479], ["N", 0.8333, 0.5, 0.479], ["N", 0.0, 0.8333, 0.479], ["N", 1.0, 0.3333, 0.479], ["Ga", 0.1667, 0.6667, 0.4368], ["Ga", 0.3333, 1.0, 0.4368], ["Ga", 0.1667, 0.1667, 0.4368], ["Ga", 0.3333, 0.5, 0.4368], ["Ga", 0.5, 0.8333, 0.4368], ["Ga", 0.5, 0.3333, 0.4368], ["Ga", 0.6667, 0.6667, 0.4368], ["Ga", 0.8333, 1.0, 0.4368], ["Ga", 0.6667, 0.1667, 0.4368], ["Ga", 0.8333, 0.5, 0.4368], ["Ga", 0.0, 0.8333, 0.4368], ["Ga", 1.0, 0.3333, 0.4368], ["N", 0.0, 0.5, 0.423], ["N", 0.1667, 0.8333, 0.423], ["N", 0.0, 0.0, 0.423], ["N", 0.1667, 0.3333, 0.423], ["N", 0.3333, 0.6667, 0.423], ["N", 0.3333, 0.1667, 0.423], ["N", 0.5, 0.5, 0.423], ["N", 0.6667, 0.8333, 0.423], ["N", 0.5, 0.0, 0.423], ["N", 0.6667, 0.3333, 0.423], ["N", 0.8333, 0.6667, 0.423], ["N", 0.8333, 0.1667, 0.423], ["Ga", 0.0, 0.5, 0.3808], ["Ga", 0.1667, 0.8333, 0.3808], ["Ga", 0.0, 0.0, 0.3808], ["Ga", 0.1667, 0.3333, 0.3808], ["Ga", 0.3333, 0.6667, 0.3808], ["Ga", 0.3333, 0.1667, 0.3808], ["Ga", 0.5, 0.5, 0.3808], ["Ga", 0.6667, 0.8333, 0.3808], ["Ga", 0.5, 0.0, 0.3808], ["Ga", 0.6667, 0.3333, 0.3808], ["Ga", 0.8333, 0.6667, 0.3808], ["Ga", 0.8333, 0.1667, 0.3808], ["N", 0.1667, 0.6667, 0.367], ["N", 0.3333, 1.0, 0.367], ["N", 0.1667, 0.1667, 0.367], ["N", 0.3333, 0.5, 0.367], ["N", 0.5, 0.8333, 0.367], ["N", 0.5, 0.3333, 0.367], ["N", 0.6667, 0.6667, 0.367], ["N", 0.8333, 1.0, 0.367], ["N", 0.6667, 0.1667, 0.367], ["N", 0.8333, 0.5, 0.367], ["N", 0.0, 0.8333, 0.367], ["N", 1.0, 0.3333, 0.367], ["H", 0.3333, 1.0, 0.345], ["H", 0.1667, 0.1667, 0.345], ["H", 0.3333, 0.5, 0.345], ["H", 0.5, 0.8333, 0.345], ["H", 0.6667, 0.6667, 0.345], ["H", 0.6667, 0.1667, 0.345], ["H", 0.8333, 0.5, 0.345], ["H", 0.0, 0.8333, 0.345], ["H", 1.0, 0.3333, 0.345], ["Ga", 0.0015, 0.4993, 0.9985], ["Ga", 0.1621, 0.8314, 0.9973], ["Ga", 0.0056, 0.0042, 0.0026], ["Ga", 0.1747, 0.3386, 0.0012], ["Ga", 0.3341, 0.6657, 0.9997], ["Ga", 0.3336, 0.1691, 0.9981], ["Ga", 0.5076, 0.5075, 0.9981], ["Ga", 0.6746, 0.836, 0.0003], ["Ga", 0.5022, 0.002, 0.0062], ["Ga", 0.6711, 0.3361, 0.9968], ["Ga", 0.8376, 0.672, 0.9992], ["Ga", 0.8373, 0.1673, 0.0018], ["N", 0.1677, 0.6675, 0.0126], ["N", 0.3325, 0.9995, 0.0123], ["N", 0.1725, 0.1715, 0.015], ["N", 0.3411, 0.5045, 0.0145], ["N", 0.5036, 0.8345, 0.013], ["N", 0.5042, 0.336, 0.0113], ["N", 0.6711, 0.6693, 0.0143], ["N", 0.837, 0.003, 0.0153], ["N", 0.6695, 0.1695, 0.0139], ["N", 0.8356, 0.5023, 0.0126], ["N", 0.0027, 0.8361, 0.0144], ["N", 0.0047, 0.3349, 0.0139], ["Ga", 0.1662, 0.6665, 0.055], ["Ga", 0.3307, 0.9997, 0.0557], ["Ga", 0.1677, 0.1678, 0.0563], ["Ga", 0.335, 0.5004, 0.0559], ["Ga", 0.5005, 0.8317, 0.0562], ["Ga", 0.5009, 0.3343, 0.0544], ["Ga", 0.6672, 0.6662, 0.0557], ["Ga", 0.8338, 0.0002, 0.0566], ["Ga", 0.6685, 0.1691, 0.0565], ["Ga", 0.8336, 0.5005, 0.0549], ["Ga", 0.9998, 0.8329, 0.0559], ["Ga", 0.0014, 0.3343, 0.0559], ["N", 0.0, 0.5, 0.0698], ["N", 0.1667, 0.8333, 0.0698], ["N", 0.0, 0.0, 0.0698], ["N", 0.1667, 0.3333, 0.0698], ["N", 0.3333, 0.6667, 0.0698], ["N", 0.3333, 0.1667, 0.0698], ["N", 0.5, 0.5, 0.0698], ["N", 0.6667, 0.8333, 0.0698], ["N", 0.5, 0.0, 0.0698], ["N", 0.6667, 0.3333, 0.0698], ["N", 0.8333, 0.6667, 0.0698], ["N", 0.8333, 0.1667, 0.0698], ["Ga", 0.0, 0.5, 0.1119], ["Ga", 0.1667, 0.8333, 0.1119], ["Ga", 0.0, 0.0, 0.1119], ["Ga", 0.1667, 0.3333, 0.1119], ["Ga", 0.3333, 0.6667, 0.1119], ["Ga", 0.3333, 0.1667, 0.1119], ["Ga", 0.5, 0.5, 0.1119], ["Ga", 0.6667, 0.8333, 0.1119], ["Ga", 0.5, 0.0, 0.1119], ["Ga", 0.6667, 0.3333, 0.1119], ["Ga", 0.8333, 0.6667, 0.1119], ["Ga", 0.8333, 0.1667, 0.1119], ["N", 0.1667, 0.6667, 0.1257], ["N", 0.3333, 1.0, 0.1257], ["N", 0.1667, 0.1667, 0.1257], ["N", 0.3333, 0.5, 0.1257], ["N", 0.5, 0.8333, 0.1257], ["N", 0.5, 0.3333, 0.1257], ["N", 0.6667, 0.6667, 0.1257], ["N", 0.8333, 1.0, 0.1257], ["N", 0.6667, 0.1667, 0.1257], ["N", 0.8333, 0.5, 0.1257], ["N", 0.0, 0.8333, 0.1257], ["N", 1.0, 0.3333, 0.1257], ["Ga", 0.1667, 0.6667, 0.1679], ["Ga", 0.3333, 1.0, 0.1679], ["Ga", 0.1667, 0.1667, 0.1679], ["Ga", 0.3333, 0.5, 0.1679], ["Ga", 0.5, 0.8333, 0.1679], ["Ga", 0.5, 0.3333, 0.1679], ["Ga", 0.6667, 0.6667, 0.1679], ["Ga", 0.8333, 1.0, 0.1679], ["Ga", 0.6667, 0.1667, 0.1679], ["Ga", 0.8333, 0.5, 0.1679], ["Ga", 0.0, 0.8333, 0.1679], ["Ga", 1.0, 0.3333, 0.1679], ["N", 0.0, 0.5, 0.1817], ["N", 0.1667, 0.8333, 0.1817], ["N", 0.0, 0.0, 0.1817], ["N", 0.1667, 0.3333, 0.1817], ["N", 0.3333, 0.6667, 0.1817], ["N", 0.3333, 0.1667, 0.1817], ["N", 0.5, 0.5, 0.1817], ["N", 0.6667, 0.8333, 0.1817], ["N", 0.5, 0.0, 0.1817], ["N", 0.6667, 0.3333, 0.1817], ["N", 0.8333, 0.6667, 0.1817], ["N", 0.8333, 0.1667, 0.1817], ["Ga", 0.0, 0.5, 0.2239], ["Ga", 0.1667, 0.8333, 0.2239], ["Ga", 0.0, 0.0, 0.2239], ["Ga", 0.1667, 0.3333, 0.2239], ["Ga", 0.3333, 0.6667, 0.2239], ["Ga", 0.3333, 0.1667, 0.2239], ["Ga", 0.5, 0.5, 0.2239], ["Ga", 0.6667, 0.8333, 0.2239], ["Ga", 0.5, 0.0, 0.2239], ["Ga", 0.6667, 0.3333, 0.2239], ["Ga", 0.8333, 0.6667, 0.2239], ["Ga", 0.8333, 0.1667, 0.2239], ["N", 0.1667, 0.6667, 0.2377], ["N", 0.3333, 1.0, 0.2377], ["N", 0.1667, 0.1667, 0.2377], ["N", 0.3333, 0.5, 0.2377], ["N", 0.5, 0.8333, 0.2377], ["N", 0.5, 0.3333, 0.2377], ["N", 0.6667, 0.6667, 0.2377], ["N", 0.8333, 1.0, 0.2377], ["N", 0.6667, 0.1667, 0.2377], ["N", 0.8333, 0.5, 0.2377], ["N", 0.0, 0.8333, 0.2377], ["N", 1.0, 0.3333, 0.2377], ["H", 0.3333, 1.0, 0.2597], ["H", 0.1667, 0.1667, 0.2597], ["H", 0.3333, 0.5, 0.2597], ["H", 0.5, 0.8333, 0.2597], ["H", 0.6667, 0.6667, 0.2597], ["H", 0.6667, 0.1667, 0.2597], ["H", 0.8333, 0.5, 0.2597], ["H", 0.0, 0.8333, 0.2597], ["H", 1.0, 0.3333, 0.2597], ["O", 0.1143, 0.9694, 0.7627], ["O", 0.4668, 0.5533, 0.738], ["Ti", 0.0094, 0.9287, 0.802], ["Ti", 0.6683, 0.6205, 0.7307], ["O", 0.2178, 0.3602, 0.9619], ["O", 0.3659, 0.0062, 0.6943], ["O", 0.1411, 0.6036, 0.7896], ["O", 0.6118, 0.9183, 0.8313], ["O", 0.8316, 0.2094, 0.6443], ["Ti", 0.953, 0.1987, 0.8801], ["O", 0.0034, 0.396, 0.6923], ["O", 0.3214, 0.2552, 0.7497], ["O", 0.9234, 0.4553, 0.7437], ["O", 0.18, 0.8483, 0.6444], ["O", 0.8297, 0.156, 0.9613], ["Ti", 0.0664, 0.6531, 0.8193], ["O", 0.8375, 0.6878, 0.9597], ["O", 0.4741, 0.317, 0.6861], ["Zn", 0.1601, 0.2451, 0.8285], ["O", 0.0673, 0.3166, 0.802], ["Ti", 0.2049, 0.2167, 0.9385], ["O", 0.8833, 0.5652, 0.8112], ["Ti", 0.4672, 0.5128, 0.8271], ["O", 0.8098, 0.8899, 0.9152], ["O", 0.0518, 0.8879, 0.9032], ["O", 0.9927, 0.0146, 0.6491], ["Zn", 0.8626, 0.1921, 0.801], ["O", 0.6221, 0.7811, 0.6444], ["O", 0.0745, 0.9024, 0.6962], ["O", 0.0463, 0.5053, 0.6401], ["O", 0.6286, 0.319, 0.6436], ["O", 0.7327, 0.2736, 0.7995], ["O", 0.3413, 0.6491, 0.9608], ["Ti", 0.8253, 0.2447, 0.6805], ["O", 0.3339, 0.6376, 0.6458], ["Zn", 0.7467, 0.3606, 0.7619], ["O", 0.6248, 0.5964, 0.6917], ["Ti", 0.5056, 0.065, 0.7264], ["Ti", 0.8398, 0.3149, 0.9416], ["O", 0.0236, 0.1618, 0.9183], ["Ti", 0.3655, 0.5344, 0.9382], ["O", 0.4424, 0.1852, 0.7983], ["Ti", 0.4893, 0.1498, 0.6652], ["O", 0.1772, 0.3471, 0.6446], ["O", 0.3709, 0.7873, 0.8848], ["O", 0.6889, 0.3096, 0.9583], ["Ti", 0.4899, 0.7465, 0.7343], ["O", 0.8608, 0.1069, 0.6967], ["Ti", 0.7885, 0.0112, 0.7329], ["O", 0.6317, 0.1571, 0.6907], ["O", 0.1228, 0.8153, 0.9593], ["O", 0.5316, 0.55, 0.9588], ["Ti", 0.8993, 0.8563, 0.8799], ["O", 0.1202, 0.6103, 0.8527], ["O", 0.1419, 0.6618, 0.6894], ["Ti", 0.7056, 0.7078, 0.935], ["Ti", 0.4933, 0.6489, 0.6661], ["Ti", 0.1954, 0.8463, 0.6816], ["O", 0.464, 0.7401, 0.6972], ["Ti", 0.2286, 0.799, 0.7669], ["O", 0.7055, 0.7852, 0.8654], ["Ti", 0.3063, 0.3853, 0.7264], ["O", 0.8884, 0.7734, 0.7753], ["O", 0.6822, 0.7901, 0.7399], ["O", 0.5315, 0.6751, 0.9146], ["O", 0.8831, 0.9922, 0.8046], ["O", 0.1699, 0.103, 0.8067], ["Ti", 0.6762, 0.4796, 0.668], ["Ti", 0.8789, 0.0297, 0.9422], ["Ti", 0.0167, 0.0455, 0.687], ["O", 0.8057, 0.6737, 0.9074], ["O", 0.8349, 0.1745, 0.8468], ["Ti", 0.7392, 0.8552, 0.828], ["O", 0.5691, 0.1726, 0.8515], ["Zn", 0.3064, 0.4187, 0.8786], ["O", 0.0176, 0.0371, 0.9635], ["O", 0.1819, 0.2017, 0.6944], ["O", 0.5899, 0.9563, 0.7338], ["Ti", 0.9905, 0.8378, 0.7366], ["O", 0.3539, 0.3469, 0.8433], ["O", 0.646, 0.6934, 0.8077], ["O", 0.3476, 0.7343, 0.7562], ["O", 0.3219, 0.4653, 0.6888], ["O", 0.4809, 0.4823, 0.6441], ["O", 0.1118, 0.3163, 0.8638], ["O", 0.4438, 0.6113, 0.8568], ["O", 0.5865, 0.2231, 0.7424], ["Ti", 0.1873, 0.465, 0.7821], ["O", 0.3313, 0.3462, 0.9152], ["Ti", 0.2939, 0.1193, 0.774], ["O", 0.6807, 0.5122, 0.7629], ["Ti", 0.5936, 0.2776, 0.8199], ["O", 0.8634, 0.2718, 0.9046], ["O", 0.6379, 0.9727, 0.8884], ["Ti", 0.197, 0.6421, 0.8889], ["O", 0.3039, 0.1595, 0.9596], ["O", 0.6129, 0.4603, 0.8218], ["O", 0.489, 0.0297, 0.641], ["O", 0.9285, 0.961, 0.7241], ["O", 0.1807, 0.4111, 0.7442], ["Ti", 0.9999, 0.7476, 0.9294], ["Ti", 0.1544, 0.4917, 0.6651], ["O", 0.1013, 0.7431, 0.7385], ["Ti", 0.9623, 0.5457, 0.7119], ["O", 0.3524, 0.505, 0.7975], ["Ti", 0.3296, 0.3134, 0.666], ["O", 0.7875, 0.6104, 0.6436], ["O", 0.9464, 0.0294, 0.8694], ["O", 0.7989, 0.4424, 0.6889], ["O", 0.8403, 0.1286, 0.7601], ["O", 0.9176, 0.8201, 0.8361], ["O", 0.065, 0.6467, 0.9112], ["O", 0.1531, 0.8295, 0.8035], ["O", 0.248, 0.5245, 0.9066], ["O", 0.718, 0.8583, 0.962], ["Ti", 0.6511, 0.0645, 0.8558], ["O", 0.9808, 0.4564, 0.96], ["Ti", 0.5338, 0.7741, 0.8821], ["Ti", 0.7568, 0.6096, 0.7962], ["O", 0.332, 0.1722, 0.6433], ["O", 0.8547, 0.6616, 0.7213], ["O", 0.3525, 0.985, 0.7563]]}, "definitions": "The barrier for holes is the channel's valence edge less the insulator's, and that for electrons is the insulator's conduction edge less the channel's. By our own rule, the glass's valence edge passes over one filled level for every 20 anions, which in oxides usually puts it 0.2 to 0.7 eV under the highest, and with nitrogen can put it further. Its conduction edge passes over up to as many empty levels that are spread over fewer than ten atoms.", "run_times": ["r²SCAN and HSE06 on the channel's crystal (4 atoms): 11 s on 16 vCPUs (Intel Xeon).", "melt, quench and vibrations of the glass with PET-MAD, 6 runs (107 atoms): 1,972 to 2,102 s each on 4 vCPUs (AMD EPYC).", "r²SCAN relaxation of the glass in the DFT code, 6 runs (107 atoms): 187 to 1,146 s each on 16 vCPUs (AMD EPYC, Intel Xeon).", "levels of the glass in the DFT code, once with HSE06 and twice with dielectric-dependent PBE0, 6 runs (107 atoms): 438 to 674 s each on 16 vCPUs (AMD EPYC, Intel Xeon).", "melt and quench of the insulator on the channel with PET-MAD, 10 runs (290 atoms): 665 to 1,755 s each on 16 vCPUs (AMD EPYC, Intel Xeon).", "r²SCAN relaxation of the stack in the DFT code, 10 runs (380 atoms): 448 to 1,219 s each on 16 vCPUs (AMD EPYC, Intel Xeon)."]}